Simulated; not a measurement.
{"formula": "Cu2Al2SeS3", "space_group": "C2", "property": "point defect", "of": {"defect": "F on Se's site"}, "method": {"name": "HSE06 supercell at one k-point, with the atoms held where r²SCAN left them after a search in PBEsol, and corrected for its size", "program": "VASP 6.6.1, with our DFT code for the band gap and the permittivities, and pydefect 0.10.1 for the correction", "known_error": "Twenty donors' levels were 0.13 eV from measured ones on average, but the eight deeper than 0.1 eV were 0.3 off and the worst 1.2."}, "notes": ["Charges from +1 to −3 were calculated, in a supercell of 48 atoms whose images lie 10.0 Å apart. There, at one mean-value k-point, away from Γ, VASP relaxed 18 defect structures with PBEsol, and then, with r²SCAN, the best at each charge that the defect held. A relaxation stops, often at its first step in the second functional, once it is predicted to gain under 4 meV more in the first or 8 meV in the second, and that gain is counted. One that runs out of steps may have up to 50 meV left. The size correction (after Kumagai and Oba) uses a static permittivity of 8.1 to 8.4 by axis.", "VASP then ran HSE06 on six of the defect's structures and on the perfect cell, with the atoms held. Those are the states that were stable in r²SCAN or might become so, and the hybrid hasn't tested any other charge. The valence-band top is the perfect cell's highest level, moved by r²SCAN's step from its k-point to the true top, and the gap of 2.8 eV is HSE06's by our DFT code.", "Only the nearest neighbours are listed, so longer bonds may be left out.", "The remaining notes are on the crystal's structure and ground state.", "r²SCAN puts Cu's and Ag's filled d levels too high, so such a compound's gap is typically 0.6 to 1.1 eV too narrow, and can close."], "caution": "Some of these results are doubtful; see the notes after them.", "structure": {"cell": {"a": 11.871, "b": 5.365, "c": 5.369, "beta": 116.57}, "sites": [["Cu", "4c", 0.1321, 0, 0.8676], ["Al", "4c", 0.1274, 0.5205, 0.3839], ["Se", "2a", 0, 0.2625, 0], ["S", "2b", 0, 0.7578, 0.5], ["S", "4c", 0.2501, 0.2652, 0.7413]], "relaxed_in": "r²SCAN", "starting_structure": "a calculated one from the Open Quantum Materials Database"}, "values": {"host_band_gap_eV": 2.85, "stable_charges": [1, -1], "transition_levels": [{"charges": "+1/-1", "above_valence_band_eV": 2.06, "below_conduction_band_eV": 0.79}]}, "ground_state": {"method": "r²SCAN", "program": "our DFT code", "energy_above_hull_meV_per_atom": 5, "magnetic_order": "none"}, "notes_on_the_results": {"notes": ["As the Fermi level rises through the gap, the defect's charge goes from +1 to −1. (+1/−1) lies 2.06 eV above the valence-band top and 0.79 eV below the conduction-band bottom. It takes more than one electron at once (negative U), and there the charge 0 lies 0.27 eV higher.", "Counting from the valence-band top, the study from r²SCAN's energies, in the same gap, has (+1/−1) at 2.08 eV.", "At a charge of +1, it has 2 Al at 1.86 Å, where Se had 2 Al at 2.38 Å and 2 Cu at 2.44 Å (of which 2 Cu are now 3.57 to 3.61 Å away), and lies 0.9 Å off the site. At a charge of −1, it has 2 Al at 1.71 to 2.34 Å, where Se had 2 Al at 2.38 Å and 2 Cu at 2.44 Å (of which 2 Cu are now 2.98 to 3.02 Å away), and lies 0.9 Å off the site, and one Cu atom has moved 1.2 Å off its site.", "HSE06 often makes so wide a gap too narrow, by a few tenths of an eV or, in the widest, by over 2 eV, so levels may lie further from one edge or both than is given, and one just inside the true gap may be missed."]}, "run_times": {"this_property": ["Our DFT code, r²SCAN single point (8 atoms, 60 k-points): 7 s on 4 vCPUs (AMD EPYC).", "Our DFT code, HSE06 single point with band energies (8 atoms, 60 k-points, bands at 2 k-points): 55 s on 16 vCPUs (AMD EPYC).", "Our DFT code, r²SCAN single point with band energies (8 atoms, 128 k-points, bands at 4 k-points): 12 s on 4 vCPUs (AMD EPYC).", "Our DFT code, r²SCAN DFPT Γ-point phonons, permittivity and Born charges with their ground state (8 atoms, 96 k-points, further k-points of its own for the field's response): 36 s on 16 vCPUs (AMD EPYC).", "pydefect, finite-size charge corrections, 26 runs: 1 to 3 s each on 4 vCPUs, summing to 58 s.", "Its runs, timed or not, include those on the perfect crystal, and the semilocal search for the defect's structures."]}}